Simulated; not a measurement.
{"material": "amorphous Hf₀.₇Al₀.₃O₁.₁₃N₀.₄₈ on monolayer MoTe₂", "family": "amorphous insulators on monolayer channels", "design": {"channel": "MoTe2", "host": "Hf", "guest": "Al", "share": 0.3, "nitrogen": 0.3}, "what": "one periodic stack of amorphous Hf₀.₇Al₀.₃O₁.₁₃N₀.₄₈ and monolayer MoTe₂, with two interfaces", "formula": "Al17Hf40Mo12H8N29O66Te24", "method": "A stack is periodic, with one perfect trigonal prismatic sheet of 12 formula units between the two faces of a film of the insulator. The film was melted and quenched alone by the learned potential PET-MAD, with every mass set to 25 u, and four hydrogens on each face, which extra anions balance (two H₂O in an oxide). Restraints kept it within 21 Å, the anions apart, and each hydrogen on an anion near its face. That potential, with D3's dispersion, laid the sheet on the film and set the stack's height. Then r²SCAN+rVV10 relaxed its atoms for up to about eight steps at Γ, and r²SCAN at one other k-point lined up the sheet and the film's middle by the potentials at their atoms. The insulator's edges are medians over 6 cells of the glass alone, which PET-MAD quenched and r²SCAN relaxed. They are from PBE0 with 1/ε∞ of exact exchange, in one snapshot of PET-MAD's zero-point and 300 K vibrations. The sheet is cut from the 2H crystal, as r²SCAN+rVV10 relaxes that. Its edges are the free sheet's in HSE06, each moved as spin–orbit coupling moves r²SCAN's. The code is our DFT code, but for the crystal, the spin–orbit shifts and the glass's ε∞, which are VASP's.", "check_against_measurements": {"summary": "This method failed its check, against 20 barriers for holes by photoemission on MoS₂ and WS₂ of one or more layers. A change of insulator was 1.31 eV off (root mean square), where 0.5 was allowed and predicting no change gives 1.28. The values were 1.0 eV off, and the worst, one each of TiO₂ and ZnO, 2.5 eV. Three changes of channel on silica were 0.95 eV off, against 0.57. Six conduction edges by internal photoemission were from 0.4 eV too low to 1.4 eV too high. These figures are from before hydrogen was tethered to the anions in the melt. The channel's gap, which the barrier for electrons subtracts, is unchecked, as are the density, the permittivity and the bonds.", "properties": {}}, "caveats": ["The barriers rest on the dipoles of the film's faces, which the potential and the assumed amount of hydrogen set, and the standard errors leave that out. The potential feels no long-range field, and nothing keeps a film unpolarised. So a stack's barriers are for the film's middle, between faces whose own can differ by 2 eV. An insulator that is grown on a sheet may meet it quite differently, and its screening of the sheet's gap isn't included.", "A stack has a gap if r²SCAN gives it over 0.3 eV at its one k-point. The others are averaged in, and the mean is unsound if they are the majority.", "By our own rule, a cell is partly crystallised if its cations' strongest Bragg peak is over half a perfect crystal's. Glassy ones have 0.15 to 0.4 of it, and some lie between.", "The hybrid's gaps of these glasses can miss those of real films by about 2 eV either way. Silica's is 9.9 eV against a measured 8.9 (Afanas'ev and Stesmans, 2000).", "The quick quench leaves defects in some films, such as molecules of water, or silicon with under four anions."], "this_stack": {"electron_barrier_ev": 2.003, "hole_barrier_ev": 1.199, "r2scan_gap_at_one_k_point_ev": 1.486}, "mean_of_all_stacks": {"electron_barrier_ev": 1.468, "hole_barrier_ev": 1.733, "percent_with_a_gap": 100.0}, "partly_crystallised": false, "strongest_bragg_peak_of_the_cations": 0.306, "closest_pair_across_without_hydrogen": {"atoms": "Te–O", "angstrom": 2.98}, "hydrogens_on_no_anion": 0, "oxygens_with_two_or_more_hydrogens": 1, "quench_ps": 13.8, "structure_from_learned_potential": {"lattice_angstrom": [[12.271, 0.0, 0.0], [-6.135, 10.627, 0.0], [0.0, 0.0, 25.025]], "sites_fractional": [["Mo", 0.1373, 0.6476, 0.065], ["Te", 0.8068, 0.3145, 0.9909], ["Te", 0.8047, 0.317, 0.1334], ["Mo", 0.3071, 0.9819, 0.0645], ["Te", 0.9741, 0.6504, 0.9913], ["Te", 0.9675, 0.6457, 0.1351], ["Mo", 0.1396, 0.1514, 0.0644], ["Te", 0.8061, 0.8159, 0.9917], ["Te", 0.8048, 0.8153, 0.1361], ["Mo", 0.306, 0.4825, 0.0642], ["Te", 0.9728, 0.1498, 0.9921], ["Te", 0.9729, 0.1494, 0.1358], ["Mo", 0.4745, 0.8148, 0.0654], ["Te", 0.1393, 0.4829, 0.9924], ["Te", 0.139, 0.4823, 0.1365], ["Mo", 0.4725, 0.3168, 0.063], ["Te", 0.1364, 0.9812, 0.9955], ["Te", 0.1384, 0.9816, 0.1358], ["Mo", 0.64, 0.6495, 0.0634], ["Te", 0.3051, 0.3163, 0.9917], ["Te", 0.307, 0.3164, 0.1357], ["Mo", 0.8067, 0.9824, 0.0641], ["Te", 0.4726, 0.6487, 0.9923], ["Te", 0.4738, 0.6475, 0.1362], ["Mo", 0.6396, 0.1486, 0.0632], ["Te", 0.3073, 0.8123, 0.9947], ["Te", 0.3059, 0.8145, 0.136], ["Mo", 0.805, 0.4823, 0.0615], ["Te", 0.4742, 0.1504, 0.9924], ["Te", 0.4737, 0.1505, 0.1347], ["Mo", 0.969, 0.813, 0.0646], ["Te", 0.6386, 0.4826, 0.9902], ["Te", 0.6402, 0.4826, 0.1341], ["Mo", 0.9733, 0.3163, 0.0636], ["Te", 0.6397, 0.9812, 0.9927], ["Te", 0.641, 0.9839, 0.1362], ["Al", 0.8659, 0.0807, 0.376], ["O", 0.8719, 0.4913, 0.304], ["O", 0.0626, 0.9372, 0.5368], ["Hf", 0.777, 0.0783, 0.5319], ["O", 0.3772, 0.0002, 0.2507], ["O", 0.893, 0.3351, 0.7089], ["O", 0.9065, 0.241, 0.3561], ["N", 0.4023, 0.3301, 0.7403], ["Hf", 0.1008, 0.9166, 0.8713], ["O", 0.5318, 0.3089, 0.6455], ["Hf", 0.2176, 0.2187, 0.7007], ["Al", 0.5774, 0.5738, 0.4452], ["Al", 0.0082, 0.6962, 0.811], ["O", 0.204, 0.4191, 0.5209], ["Hf", 0.3668, 0.5755, 0.5361], ["Hf", 0.3503, 0.9196, 0.829], ["O", 0.6126, 0.1129, 0.6894], ["O", 0.3474, 0.1975, 0.3394], ["N", 0.9392, 0.4802, 0.5338], ["Al", 0.7349, 0.2312, 0.7345], ["O", 0.9863, 0.407, 0.4425], ["Hf", 0.3211, 0.0727, 0.404], ["O", 0.3769, 0.5978, 0.7116], ["Al", 0.3428, 0.7984, 0.4467], ["N", 0.2951, 0.8463, 0.672], ["N", 0.0227, 0.6987, 0.4824], ["O", 0.518, 0.636, 0.5905], ["Al", 0.5281, 0.8105, 0.8074], ["O", 0.669, 0.7185, 0.4061], ["O", 0.4862, 0.3088, 0.2529], ["O", 0.6531, 0.2114, 0.2809], ["Hf", 0.1981, 0.0562, 0.5935], ["O", 0.9249, 0.0071, 0.3362], ["O", 0.5022, 0.9426, 0.4676], ["O", 0.3183, 0.3805, 0.6386], ["O", 0.6167, 0.9085, 0.7539], ["Hf", 0.849, 0.8739, 0.5425], ["O", 0.7868, 0.3289, 0.6161], ["O", 0.688, 0.3208, 0.8722], ["Hf", 0.2306, 0.4751, 0.6586], ["Hf", 0.625, 0.3627, 0.4385], ["Al", 0.2995, 0.6195, 0.7691], ["O", 0.2808, 0.954, 0.9006], ["O", 0.8939, 0.8654, 0.4609], ["O", 0.3031, 0.6256, 0.6049], ["Hf", 0.4749, 0.2215, 0.7163], ["O", 0.2971, 0.6856, 0.5022], ["O", 0.0813, 0.0597, 0.8649], ["N", 0.9037, 0.5298, 0.8002], ["O", 0.8477, 0.959, 0.8061], ["N", 0.9285, 0.7392, 0.369], ["N", 0.2825, 0.9139, 0.4496], ["N", 0.0568, 0.3654, 0.6167], ["Hf", 0.6326, 0.2889, 0.5823], ["Hf", 0.4716, 0.1576, 0.2895], ["O", 0.6959, 0.2866, 0.3872], ["O", 0.7422, 0.1736, 0.4708], ["Hf", 0.8056, 0.3165, 0.3207], ["Hf", 0.1974, 0.9147, 0.7148], ["N", 0.753, 0.1561, 0.7945], ["O", 0.1174, 0.976, 0.4046], ["O", 0.1103, 0.6784, 0.5813], ["O", 0.1078, 0.6967, 0.2377], ["O", 0.9175, 0.2954, 0.2544], ["N", 0.6383, 0.2941, 0.7625], ["O", 0.993, 0.1569, 0.4264], ["O", 0.9025, 0.566, 0.668], ["O", 0.425, 0.5324, 0.3415], ["O", 0.5855, 0.7068, 0.8027], ["Al", 0.08, 0.7945, 0.547], ["N", 0.1304, 0.3245, 0.7171], ["Al", 0.6458, 0.1886, 0.8317], ["Hf", 0.4906, 0.5246, 0.7547], ["O", 0.9099, 0.7216, 0.5722], ["O", 0.1415, 0.7391, 0.8565], ["Hf", 0.9616, 0.2246, 0.6716], ["Hf", 0.4591, 0.914, 0.712], ["Al", 0.0389, 0.3181, 0.404], ["O", 0.3941, 0.0227, 0.7483], ["O", 0.946, 0.808, 0.2641], ["O", 0.464, 0.0653, 0.3623], ["Hf", 0.4128, 0.0296, 0.5204], ["N", 0.94, 0.0609, 0.531], ["O", 0.496, 0.6385, 0.4774], ["O", 0.3198, 0.4949, 0.8015], ["Al", 0.8573, 0.3336, 0.4919], ["O", 0.8563, 0.7831, 0.7238], ["Hf", 0.3321, 0.3468, 0.3743], ["Al", 0.8186, 0.7257, 0.4199], ["Hf", 0.5164, 0.467, 0.6184], ["Hf", 0.721, 0.4398, 0.8144], ["N", 0.706, 0.3595, 0.5066], ["N", 0.7278, 0.569, 0.4548], ["N", 0.6041, 0.5974, 0.6833], ["Hf", 0.6117, 0.7568, 0.6458], ["O", 0.0803, 0.9061, 0.6515], ["N", 0.9318, 0.7785, 0.8405], ["Hf", 0.3679, 0.2753, 0.4982], ["N", 0.5748, 0.0951, 0.569], ["Hf", 0.056, 0.0515, 0.4679], ["Hf", 0.1115, 0.7857, 0.4107], ["O", 0.2492, 0.9265, 0.5634], ["N", 0.3759, 0.7871, 0.7798], ["O", 0.5575, 0.8917, 0.6475], ["Hf", 0.1004, 0.5807, 0.4863], ["O", 0.4968, 0.0728, 0.8479], ["Hf", 0.264, 0.8189, 0.2726], ["Hf", 0.2931, 0.6044, 0.3649], ["Hf", 0.8055, 0.6549, 0.6439], ["N", 0.6994, 0.9916, 0.3938], ["Hf", 0.7842, 0.7608, 0.7954], ["O", 0.2946, 0.1063, 0.6711], ["Hf", 0.6098, 0.0843, 0.4141], ["Al", 0.6374, 0.0559, 0.6276], ["O", 0.1887, 0.1775, 0.5312], ["Hf", 0.0103, 0.9098, 0.3307], ["N", 0.1822, 0.6619, 0.409], ["Al", 0.7689, 0.0285, 0.7704], ["N", 0.7948, 0.8294, 0.6258], ["Hf", 0.0757, 0.254, 0.5581], ["N", 0.2, 0.405, 0.3803], ["O", 0.1279, 0.5753, 0.6716], ["Hf", 0.9645, 0.4726, 0.612], ["N", 0.461, 0.1786, 0.4613], ["O", 0.0616, 0.2426, 0.8212], ["Al", 0.2273, 0.7104, 0.6289], ["O", 0.3084, 0.6946, 0.2991], ["N", 0.1552, 0.8393, 0.3263], ["O", 0.1975, 0.9353, 0.8035], ["O", 0.0794, 0.7316, 0.7454], ["Al", 0.0185, 0.0724, 0.8046], ["O", 0.658, 0.5583, 0.7954], ["O", 0.2452, 0.1988, 0.4339], ["Hf", 0.824, 0.5609, 0.522], ["O", 0.4347, 0.43, 0.542], ["O", 0.4338, 0.7534, 0.4045], ["O", 0.9294, 0.2587, 0.5268], ["O", 0.3847, 0.1695, 0.5599], ["O", 0.7965, 0.1051, 0.6138], ["Hf", 0.6107, 0.8316, 0.4424], ["O", 0.8617, 0.0561, 0.7116], ["Al", 0.1572, 0.3857, 0.7845], ["N", 0.4744, 0.4061, 0.4299], ["N", 0.6944, 0.5151, 0.5895], ["Hf", 0.9795, 0.6783, 0.2909], ["O", 0.1338, 0.5188, 0.7765], ["N", 0.0896, 0.059, 0.7427], ["N", 0.073, 0.1347, 0.635], ["N", 0.6952, 0.8863, 0.5164], ["Hf", 0.9563, 0.9617, 0.6815], ["Hf", 0.9935, 0.5344, 0.7323], ["O", 0.4912, 0.8542, 0.869], ["H", 0.5103, 0.5851, 0.3298], ["H", 0.552, 0.3629, 0.2286], ["H", 0.8914, 0.2918, 0.2173], ["H", 0.9463, 0.2358, 0.2588], ["H", 0.1303, 0.6791, 0.8838], ["H", 0.5467, 0.9005, 0.8981], ["H", 0.3453, 0.0359, 0.9131], ["H", 0.0609, 0.2437, 0.8599]]}, "structure_after_r2scan": {"lattice_angstrom": [[12.271, 0.0, 0.0], [-6.135, 10.627, 0.0], [0.0, 0.0, 25.025]], "sites_fractional": [["Mo", 0.1258, 0.6393, 0.0663], ["Te", 0.7965, 0.3054, 0.9915], ["Te", 0.7935, 0.3078, 0.1351], ["Mo", 0.2964, 0.9727, 0.0654], ["Te", 0.9616, 0.6401, 0.9924], ["Te", 0.9548, 0.6354, 0.1366], ["Mo", 0.1283, 0.1419, 0.0653], ["Te", 0.7941, 0.807, 0.9924], ["Te", 0.7931, 0.8059, 0.1381], ["Mo", 0.2953, 0.4735, 0.0651], ["Te", 0.9622, 0.1409, 0.9929], ["Te", 0.9624, 0.1402, 0.1373], ["Mo", 0.4629, 0.805, 0.0658], ["Te", 0.1278, 0.4742, 0.9936], ["Te", 0.1286, 0.4738, 0.1376], ["Mo", 0.46, 0.3079, 0.0642], ["Te", 0.1246, 0.9702, 0.9964], ["Te", 0.127, 0.9715, 0.137], ["Mo", 0.6281, 0.642, 0.0644], ["Te", 0.2931, 0.307, 0.9924], ["Te", 0.2955, 0.3073, 0.1374], ["Mo", 0.797, 0.9733, 0.0653], ["Te", 0.4608, 0.64, 0.9925], ["Te", 0.462, 0.6388, 0.1376], ["Mo", 0.6294, 0.1407, 0.0644], ["Te", 0.2955, 0.8036, 0.995], ["Te", 0.2962, 0.8061, 0.1368], ["Mo", 0.7935, 0.4721, 0.0625], ["Te", 0.4631, 0.142, 0.994], ["Te", 0.463, 0.1424, 0.1359], ["Mo", 0.9559, 0.8026, 0.0657], ["Te", 0.6266, 0.4745, 0.9915], ["Te", 0.6288, 0.4744, 0.1348], ["Mo", 0.9618, 0.3065, 0.0651], ["Te", 0.6296, 0.9728, 0.9942], ["Te", 0.6298, 0.9747, 0.1372], ["Al", 0.8672, 0.0817, 0.3757], ["O", 0.8689, 0.4913, 0.3032], ["O", 0.0662, 0.9392, 0.5359], ["Hf", 0.7799, 0.0793, 0.5313], ["O", 0.3763, 0.9985, 0.2504], ["O", 0.8941, 0.3369, 0.7088], ["O", 0.9076, 0.2418, 0.356], ["N", 0.4054, 0.3328, 0.7397], ["Hf", 0.104, 0.9195, 0.8707], ["O", 0.5355, 0.312, 0.6453], ["Hf", 0.2204, 0.221, 0.7008], ["Al", 0.5788, 0.5756, 0.4446], ["Al", 0.0108, 0.6986, 0.8105], ["O", 0.208, 0.4211, 0.5214], ["Hf", 0.3708, 0.5784, 0.536], ["Hf", 0.3544, 0.923, 0.8288], ["O", 0.6157, 0.117, 0.6886], ["O", 0.3507, 0.199, 0.3383], ["N", 0.9421, 0.4818, 0.5331], ["Al", 0.7359, 0.2327, 0.7342], ["O", 0.9877, 0.4082, 0.4422], ["Hf", 0.325, 0.0758, 0.4036], ["O", 0.3797, 0.6019, 0.7112], ["Al", 0.3452, 0.8001, 0.4461], ["N", 0.2973, 0.8496, 0.6724], ["N", 0.0249, 0.6996, 0.4822], ["O", 0.5223, 0.6391, 0.5899], ["Al", 0.5303, 0.8131, 0.8071], ["O", 0.6702, 0.7202, 0.4051], ["O", 0.4943, 0.31, 0.2518], ["O", 0.6553, 0.2095, 0.281], ["Hf", 0.2005, 0.0586, 0.5933], ["O", 0.9262, 0.0082, 0.3358], ["O", 0.5055, 0.9436, 0.4676], ["O", 0.3204, 0.3832, 0.6378], ["O", 0.6193, 0.9092, 0.7531], ["Hf", 0.8521, 0.8749, 0.5421], ["O", 0.79, 0.3309, 0.615], ["O", 0.6915, 0.3253, 0.8723], ["Hf", 0.2342, 0.4783, 0.6581], ["Hf", 0.6275, 0.3647, 0.4382], ["Al", 0.3015, 0.6221, 0.7685], ["O", 0.2826, 0.9561, 0.9006], ["O", 0.8978, 0.8677, 0.4596], ["O", 0.306, 0.6289, 0.6045], ["Hf", 0.4779, 0.2245, 0.7157], ["O", 0.3012, 0.6889, 0.502], ["O", 0.0816, 0.0601, 0.8647], ["N", 0.9057, 0.5321, 0.7995], ["O", 0.8498, 0.9607, 0.8061], ["N", 0.9302, 0.7422, 0.368], ["N", 0.2863, 0.9168, 0.4485], ["N", 0.0595, 0.3673, 0.6169], ["Hf", 0.6362, 0.2921, 0.5819], ["Hf", 0.473, 0.1554, 0.2892], ["O", 0.6977, 0.2881, 0.3871], ["O", 0.7438, 0.1754, 0.4711], ["Hf", 0.8066, 0.3177, 0.3205], ["Hf", 0.1982, 0.9174, 0.7152], ["N", 0.7536, 0.157, 0.794], ["O", 0.1212, 0.9778, 0.4025], ["O", 0.1109, 0.68, 0.5818], ["O", 0.1063, 0.6944, 0.2363], ["O", 0.9258, 0.3023, 0.2554], ["N", 0.6412, 0.2967, 0.763], ["O", 0.9942, 0.1572, 0.4264], ["O", 0.9048, 0.5676, 0.6672], ["O", 0.4281, 0.5347, 0.3432], ["O", 0.5868, 0.709, 0.8034], ["Al", 0.083, 0.7968, 0.5465], ["N", 0.1331, 0.3272, 0.7166], ["Al", 0.6486, 0.1932, 0.8312], ["Hf", 0.4935, 0.5282, 0.7551], ["O", 0.9128, 0.7252, 0.5718], ["O", 0.144, 0.7405, 0.8558], ["Hf", 0.9622, 0.2288, 0.6722], ["Hf", 0.4613, 0.9177, 0.7116], ["Al", 0.0395, 0.3187, 0.4042], ["O", 0.3968, 0.0258, 0.7482], ["O", 0.9458, 0.8085, 0.263], ["O", 0.4674, 0.0679, 0.3621], ["Hf", 0.4151, 0.0308, 0.5209], ["N", 0.9424, 0.0616, 0.5308], ["O", 0.4988, 0.6407, 0.4773], ["O", 0.3221, 0.4973, 0.8006], ["Al", 0.8597, 0.3351, 0.4922], ["O", 0.8573, 0.7846, 0.724], ["Hf", 0.3337, 0.3473, 0.3739], ["Al", 0.8197, 0.7279, 0.4189], ["Hf", 0.5195, 0.4698, 0.6191], ["Hf", 0.7238, 0.4436, 0.8143], ["N", 0.7105, 0.363, 0.506], ["N", 0.7295, 0.5711, 0.4544], ["N", 0.6054, 0.6012, 0.683], ["Hf", 0.6138, 0.7602, 0.6454], ["O", 0.0816, 0.907, 0.6514], ["N", 0.9349, 0.7814, 0.8402], ["Hf", 0.3702, 0.2783, 0.4981], ["N", 0.579, 0.0986, 0.5681], ["Hf", 0.0586, 0.0523, 0.4668], ["Hf", 0.1127, 0.7869, 0.4103], ["O", 0.2512, 0.9263, 0.5632], ["N", 0.3781, 0.7903, 0.7795], ["O", 0.5589, 0.8949, 0.6471], ["Hf", 0.1044, 0.5821, 0.4859], ["O", 0.5001, 0.0766, 0.8483], ["Hf", 0.263, 0.8155, 0.2712], ["Hf", 0.2951, 0.6051, 0.3648], ["Hf", 0.8103, 0.6583, 0.6431], ["N", 0.7005, 0.9927, 0.394], ["Hf", 0.7867, 0.7634, 0.7954], ["O", 0.2978, 0.1097, 0.6707], ["Hf", 0.6124, 0.086, 0.4146], ["Al", 0.6407, 0.0587, 0.6272], ["O", 0.1909, 0.1788, 0.5305], ["Hf", 0.0113, 0.911, 0.3296], ["N", 0.1842, 0.6628, 0.4092], ["Al", 0.7709, 0.0298, 0.7702], ["N", 0.7979, 0.8323, 0.6258], ["Hf", 0.0778, 0.2546, 0.5582], ["N", 0.2015, 0.4049, 0.3803], ["O", 0.1309, 0.5777, 0.6715], ["Hf", 0.9683, 0.4754, 0.611], ["N", 0.4649, 0.1806, 0.4613], ["O", 0.0643, 0.2437, 0.8204], ["Al", 0.2296, 0.7134, 0.6288], ["O", 0.3085, 0.6922, 0.2983], ["N", 0.1535, 0.834, 0.325], ["O", 0.1998, 0.937, 0.803], ["O", 0.08, 0.7337, 0.7448], ["Al", 0.0206, 0.0735, 0.8037], ["O", 0.6603, 0.561, 0.7945], ["O", 0.2484, 0.2, 0.4332], ["Hf", 0.828, 0.5648, 0.5209], ["O", 0.4381, 0.4313, 0.5423], ["O", 0.4353, 0.7544, 0.4042], ["O", 0.9318, 0.2601, 0.5271], ["O", 0.386, 0.1699, 0.5594], ["O", 0.7999, 0.1068, 0.6138], ["Hf", 0.6116, 0.8324, 0.4424], ["O", 0.866, 0.0593, 0.7118], ["Al", 0.1594, 0.3884, 0.7843], ["N", 0.4756, 0.4077, 0.4299], ["N", 0.6982, 0.5177, 0.5894], ["Hf", 0.979, 0.6788, 0.2899], ["O", 0.1355, 0.5209, 0.7761], ["N", 0.0927, 0.059, 0.7419], ["N", 0.0773, 0.1359, 0.6345], ["N", 0.6977, 0.8864, 0.5165], ["Hf", 0.9578, 0.9639, 0.6802], ["Hf", 0.9949, 0.5363, 0.7315], ["O", 0.4923, 0.8577, 0.8686], ["H", 0.5155, 0.5916, 0.3353], ["H", 0.5726, 0.3721, 0.2362], ["H", 0.899, 0.2928, 0.2183], ["H", 0.956, 0.2447, 0.2627], ["H", 0.1338, 0.678, 0.8817], ["H", 0.5501, 0.9122, 0.8955], ["H", 0.3473, 0.039, 0.9122], ["H", 0.0623, 0.2439, 0.8591]]}, "definitions": "The barrier for holes is the channel's valence edge less the insulator's, and that for electrons is the insulator's conduction edge less the channel's. By our own rule, the glass's valence edge passes over one filled level for every 20 anions, which in oxides usually puts it 0.2 to 0.7 eV under the highest, and with nitrogen can put it further. Its conduction edge passes over up to as many empty levels that are spread over fewer than ten atoms.", "run_times": ["r²SCAN and HSE06 on the channel in our DFT code, 2 runs (3 to 12 atoms): 17 to 235 s each on 16 vCPUs (AMD EPYC, Intel Xeon).", "melt, quench and vibrations of the glass with PET-MAD, 6 runs (107 atoms): 2,194 to 2,642 s each on 4 vCPUs (AMD EPYC).", "r²SCAN relaxation of the glass in our DFT code, 6 runs (107 atoms): 105 to 337 s each on 16 vCPUs (AMD EPYC, Intel Xeon).", "levels of the glass in our DFT code, once with HSE06 and twice with dielectric-dependent PBE0, 6 runs (107 atoms): 525 to 742 s each on 16 vCPUs (AMD EPYC, Intel Xeon).", "melt and quench of the film with PET-MAD, 16 runs (160 atoms): 1,606 to 3,348 s each on 4 vCPUs (AMD EPYC, Intel Xeon).", "relaxation of the sheet on the film with PET-MAD and D3, 16 runs (196 atoms): 418 to 802 s each on 4 vCPUs (AMD EPYC, Intel Xeon).", "r²SCAN+rVV10 relaxation of the stack in our DFT code, 16 runs (196 atoms): 125 to 817 s each on 16 vCPUs (AMD EPYC, Intel Xeon)."]}